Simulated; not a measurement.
{"formula": "BaC2", "space_group": "I4/mmm", "property": "a structure, formation energy and energy above competing phases from up to four learned potentials", "method": {"name": "a look by learned potentials, starting from the crystal as relaxed in r²SCAN", "program": "UPET 0.3.1; MACE 0.3.16; ASE 3.30", "run_in": "the learned potential PET-MAD", "as_run": ["Learned potentials relaxed the crystal again, with its symmetry kept, so the structure and all values here come from their relaxations and not from DFT's. They give no moments and no gap. This is PET-MAD's structure."], "in_general": "Up to four learned potentials, and not DFT, relax the crystal, its elements and its likeliest competing phases: PET-MAD 1.6 and PET-OMATPES, which learned r²SCAN, and PET-OMat and MACE-MPA-0, which learned PBE. The first that suits it gives the values. None has dispersion or tells magnetic orders apart. For nine in ten dense, nonmagnetic crystals, volume was within 1% of r²SCAN's, and energy above competing phases within 25 meV per atom. ASE relaxes each structure, and our own scripts compare their energies. A gas is taken as a solid, with a fixed correction to r²SCAN's gas in the potentials that learned that functional."}, "notes": ["potential | learned from | space group | volume (Å³ per atom) | formation energy (eV per atom) | height above the lowest mixture (meV per atom) | height above the formula's lowest other listed structure (meV per atom)", "Fixed settings of the potentials' relaxations of a crystal and its competing phases, unless a run says otherwise: BFGS moves the atoms and the cell together, in steps of up to 0.15 Å, until the forces are under 0.003 eV/Å or ten energies in a row lie within 0.04 meV per atom. It stops after 300 steps, or fewer in a cell of over 20 atoms, and has then settled only if its energy moved by under 2 meV per atom in the last fifth of those steps."], "structure": {"cell": {"a": 4.378, "c": 7.243}, "sites": [["Ba", "2a", 0, 0, 0], ["C", "4e", 0, 0, 0.4134]], "relaxed_in": "r²SCAN", "starting_structure": "a calculated one from the Materials Project"}, "values": {"volume_in_a_learned_potential_at_its_own_relaxed_structure_in_Å³_per_atom": 23.19, "formation_energy_in_a_learned_potential_at_its_own_relaxed_structures_in_eV_per_atom": -0.107, "energy_above_competing_phases_in_a_learned_potential_at_its_own_relaxed_structures_in_meV_per_atom": 60}, "notes_on_the_results": {"notes": ["Learned potentials relaxed the crystal again, with its symmetry kept, so the structure and all values here come from their relaxations and not from DFT's. They give no moments and no gap. This is PET-MAD's structure.", "Relaxed BaC₂: space group I4/mmm, 3 atoms in the primitive cell, 23.19 Å³ per atom, 3.85 g/cm³", "{\"group\": \"I4/mmm\", \"cell\": {\"a\": 4.382, \"c\": 7.247}, \"sites\": [[\"Ba\", \"2a\", 0, 0, 0], [\"C\", \"4e\", 0, 0, 0.4135]]}", "Neighbours: Ba has 10 C (2 at 3.00 and 8 at 3.16 Å). C has 1 C at 1.25 Å and 5 Ba (1 at 3.00 and 4 at 3.16 Å).", "PET-MAD | r²SCAN | I4/mmm | 23.19 | −0.107 | 60 | 5", "PET-OMATPES | r²SCAN | I4/mmm | 23.01 | −0.136 | 66 | 14", "PET-OMat | PBE | I4/mmm | 23.45 | 0.082 | 157 | 15", "MACE-MPA-0 | PBE | I4/mmm | 22.86 | 0.103 | 185 | 19", "Each potential's energies are on its own scale. It relaxed the elements too, and the listed phases that were likeliest to compete: 3 compounds of other formulas and 2 other structures of this formula. In PET-MAD the energy above these competing phases is 60 meV per atom, which is the height above the mixture.", "In PET-MAD, the lowest mixture is 74% Ba₂C₃ (from our own calculations, space group Immm) and 26% BaC₆ (from the Materials Project, space group P6_3/mmc), by atoms. In PET-OMATPES, it is 74% Ba₂C₃ (from our own calculations, space group C2/m, relaxed from Immm) and 26% BaC₆ (from the Materials Project, space group P6_3/mmc), by atoms. In PET-OMat and MACE-MPA-0, it is 78% BaC₆ (from the Materials Project, space group P6_3/mmc) and 22% elemental Ba (space group Im-3m), by atoms. In each potential, the formula's lowest other listed structure is BaC₂ (from the Materials Project, space group C2/c).", "Relaxing the crystal took 6 steps in PET-MAD, 7 steps in PET-OMATPES (from PET-MAD's result), 12 steps in PET-OMat and 7 steps in MACE-MPA-0."]}, "run_times": {"this_calculation": ["The learned potentials MACE-MPA-0, PET-MAD, PET-OMat and PET-OMATPES, relaxation in each, 10 runs: from 18 s (3 atoms) to 59 s (5 atoms) on 4 vCPUs (AMD EPYC), summing to 5.8 min."]}}